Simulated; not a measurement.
{"formula": "YVOSe2", "space_group": "C2/m", "property": "lattice thermal conductivity", "of": {"temperature_K": 300}, "method": {"name": "the phonons' Boltzmann equation with three-phonon, four-phonon and isotope scattering but none by electrons or spins, and wave-like tunnelling between branches, on forces from r²SCAN", "program": "The DFT code, phono3py 4.13 and FourPhonon 1.3, with our own scripts for the force constants", "known_error": "In our test of r²SCAN near 300 K on 44 crystals that are bonded in three dimensions, it lay typically 13% above single crystals' measured values and 50% above polycrystals', and one in ten was off by a factor of 2. None of those was a metal or a magnet, or held hydrogen."}, "notes": ["The crystal is taken as perfectly ordered, and any mixing of its elements on one kind of site, as in a solid solution, would usually lower the conductivity, and greatly if their masses differ widely.", "The conductivity is a mean over directions, for the perfect lattice as it is at 0 K, whether or not that survives to this temperature.", "The force constants were fitted to the forces in 142 randomly displaced supercells, without the long-range forces of Born charges, which need a gap.", "The forces are those of the ferromagnetic state that was calculated, at 0 K. Heat that the spins carry is left out, and so is their scattering of phonons. That scattering would lower the lattice's part, above all where the spins are disordered.", "In r²SCAN the crystal has no gap, or one of under 0.1 eV. Heat that electrons carry, which is most of a good metal's, is left out, and so is their scattering of phonons. In our test, InAs, InSb and black phosphorus, whose calculated gaps are under 0.1 eV, came within 13% of their measured conductivities. Cu, TiC and θ-TaN came within 15% of the lattice's part in published calculations that have that scattering, but W was 4 times as high. Al was about 2 to 3.5 times as high as published even without it. TiN, HfN, TaC and NbC, which were checked for their high values, were 4 to 9 times as high as published lattice parts.", "The strongest bonds set the cubic forces' share, which says little of a loosely held atom.", "The carriers' medians are weighted by the heat that each mode carries, and that of the free path needn't be the product of the other two. These medians follow whichever modes still carry the heat, so more scattering can raise them.", "Branches are counted from the lowest at each wavevector.", "The phonons' mesh has 910 wavevectors, and a listed mode's share of the heat is that of all its equivalent wavevectors together. The modes nearest Γ also stand for the longer waves that the mesh misses, so their shares, and those of the lowest frequencies, depend on the mesh.", "Tunnelling between branches is in the conductivity, and is left out of the shares of the heat and of the medians.", "An element's sites are numbered in the order in which the structure lists them.", "The heat capacity and the diffusivity too are the vibrations' alone.", "The supercells' electrons are smeared by 0.2 eV, which weakens any anomaly that comes from the Fermi surface.", "Wavevectors q are in the reciprocal axes of the conventional cell.", "The remaining notes are on the crystal's structure and ground state.", "r²SCAN can give a metal moments that are too large, or that the real one lacks, and can choose the wrong order."], "caution": "The crystal's structure or ground state is in some doubt; see the notes after the results.", "structure": {"cell": {"a": 11.596, "b": 3.681, "c": 8.471, "beta": 93.58}, "sites": [["Y", "4i", 0.2261, 0, 0.3177], ["V", "2a", 0, 0, 0], ["V", "2d", 0, 0.5, 0.5], ["O", "4i", 0.3347, 0, 0.5562], ["Se", "4i", 0.058, 0, 0.7059], ["Se", "4i", 0.3535, 0, 0.9452]], "relaxed_in": "r²SCAN", "starting_structure": "a guess, made by putting other elements into another crystal's structure, and relaxing or resizing it with learned potentials"}, "values": {"conductivity_W_per_m_K": 3.3, "conductivity_by_axis_W_per_m_K": {"a": 3.2, "b": 4.1, "c": 2.6}, "principal_conductivities_W_per_m_K": [2.4, 3.5, 4.1], "isotopically_pure_conductivity_W_per_m_K": 3.4, "conductivity_in_100_nm_grains_W_per_m_K": 2.5, "conductivity_by_axis_within_one_100_nm_grain_W_per_m_K": {"a": 2.4, "b": 3.4, "c": 1.9}, "frequency_below_which_heat_is_carried_in_100_nm_grains_cm-1": {"50%": 74, "90%": 166}, "percent_of_heat_by_the_lowest_three_branches_in_100_nm_grains": 54, "lattice_thermal_diffusivity_mm2_per_s": 1.6, "isochoric_heat_capacity_MJ_per_m3_K": 2.08, "heat_carriers": {"median_free_path_nm": 15, "median_speed_km_per_s": 2.5, "median_lifetime_ps": 6.2, "percent_of_heat_capacity_that_carries_half_the_heat": 1.4}, "frequency_below_which_heat_is_carried_cm-1": {"50%": 59, "90%": 152}, "percent_of_heat_by_frequency_cm-1": {"0 to 20": 6, "20 to 40": 25, "40 to 60": 20, "60 to 80": 13, "80 to 100": 9, "100 to 120": 8, "120 to 140": 6, "140 to 160": 4, "160 to 180": 3, "180 to 200": 1, "over 200": 4}, "percent_of_heat_by_branch": {"1": 19, "2": 21, "3": 24, "4": 5, "5": 5, "6": 3, "7 to 30": 23}, "modes_that_carry_the_most_heat": [{"branch": 3, "at": "q = (0, 0, 1/7)", "equivalent_wavevectors": 2, "frequency_cm-1": 27, "speed_km_per_s": 5.0, "lifetime_ps": 61, "percent_of_heat": 4.1}, {"branch": 3, "at": "q = (1/5, 0, 0)", "equivalent_wavevectors": 2, "frequency_cm-1": 31, "speed_km_per_s": 5.2, "lifetime_ps": 32, "percent_of_heat": 2.4}, {"branch": 3, "at": "q = (0, 1/13, 0)", "equivalent_wavevectors": 2, "frequency_cm-1": 37, "speed_km_per_s": 5.2, "lifetime_ps": 24, "percent_of_heat": 2.2}, {"branch": 1, "at": "q = (1/5, 0, 0)", "equivalent_wavevectors": 2, "frequency_cm-1": 15, "speed_km_per_s": 3.2, "lifetime_ps": 62, "percent_of_heat": 1.7}, {"branch": 3, "at": "q = (1/5, 0, 1/7)", "equivalent_wavevectors": 2, "frequency_cm-1": 44, "speed_km_per_s": 5.2, "lifetime_ps": 25, "percent_of_heat": 1.6}, {"branch": 3, "at": "q = (0, 1/13, 1/7)", "equivalent_wavevectors": 4, "frequency_cm-1": 46, "speed_km_per_s": 4.9, "lifetime_ps": 11, "percent_of_heat": 1.4}, {"branch": 3, "at": "q = (1/5, 1/13, 0)", "equivalent_wavevectors": 4, "frequency_cm-1": 48, "speed_km_per_s": 5.1, "lifetime_ps": 10, "percent_of_heat": 1.4}, {"branch": 2, "at": "q = (1/5, 1/13, 0)", "equivalent_wavevectors": 4, "frequency_cm-1": 26, "speed_km_per_s": 3.1, "lifetime_ps": 23, "percent_of_heat": 1.2}], "heat_capacity_weighted_anharmonic_linewidth_percent_of_frequency": 2.0, "cubic_forces_at_classical_thermal_displacements_percent_of_harmonic": 17, "four_phonon_percent_of_heat_carrying_phonons_scattering": 8, "tunnelling_percent_of_conductivity": 6}, "ground_state": {"method": "r²SCAN", "program": "dft", "energy_above_hull_meV_per_atom": 62, "magnetic_order": "ferromagnetic", "kind_of_order_is_decided_in_this_method": false}, "notes_on_the_results": {"notes": ["The direction of the lowest principal value lies 27° from c.", "The conductivity would be 9% higher without four-phonon scattering, and 1% lower in the relaxation-time approximation.", "Our own correction for the longest sound waves, which phono3py's mesh samples poorly, gives 11% of the conductivity.", "The grains' walls are taken to scatter every phonon. The conductivity in grains includes 0.18 W/(m K) of tunnelling, which was calculated again with the walls' scattering added to the modes' widths. The values by axis within one grain include tunnelling.", "Tunnelling isn't calculated again for the mean values without four-phonon scattering and with one isotope of each element, but is held at 0.18 W/(m K).", "By the fitted force constants, the lowest optical mode at Γ is 74 cm⁻¹, moving the atoms mostly along a, with 50% of its kinetic energy on Se (49% on Se2), 36% on Y and 12% on V; and the lowest mode of the waves that double the cell, at q = (0, 0, 1/2), is 28 cm⁻¹, with 52% of its kinetic energy on Y and 31% on Se (21% on Se1). Under 40 cm⁻¹ the fit can be off by tens of cm⁻¹, and can hide a weak instability. A mode can be low because its atoms are heavy, so these shares needn't show which atom is held most loosely.", "A separate calculation of its harmonic spectrum, by frozen waves, found no imaginary mode at its own wavevectors.", "The remaining notes are on the crystal's structure and ground state.", "The magnetic order is undecided, since the lowest states are too close to rank with confidence.", "The ground state's bands, in r²SCAN, touch or overlap only slightly, and that functional can close a real gap."]}, "run_times": {"this_property": ["Drawing of randomly displaced supercells: 2 s on 4 vCPUs (AMD EPYC).", "r²SCAN single point, 146 runs (spin-polarised): from 46 s (30 atoms, 3×3×3 k-mesh) to 6.5 min (50 atoms, 3×3×3 k-mesh) on 16 vCPUs (AMD EPYC), summing to 6.5 h.", "phono3py and FourPhonon, phonon Boltzmann transport with three-phonon scattering and randomly sampled four-phonon processes, after a fit of force constants to given forces (10 atoms, 910 three-phonon q-points): 4.3 min on 16 vCPUs (Intel Xeon).", "Together these used 105 vCPU-hours."]}}